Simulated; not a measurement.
{"formula": "La3ScSe6", "space_group": "Cmc2_1", "property": "orbital make-up of the electronic states", "method": {"name": "r²SCAN+rVV10, with Löwdin's projections of the states", "program": "our DFT code", "known_error": "In our tests on 61 crystals, our DFT code and VASP agreed within 0.05 eV on a centre and 1 point on a share nine times in ten, but another choice of orbitals often changes a share by 10 to 60% of itself, and typically moves a centre by 0.1 eV, or by 0.3 for an early metal's d and 0.7 for a metal's p."}, "notes": ["Our DFT code projects the states on free atoms' orbitals, made orthogonal by Löwdin's method, and our own script averages over energy, so counts and shares are approximate.", "A shell's centre is the mean energy of the middle 80% of its filled states, over all its element's atoms, and its marks are the means around their 10% and 90% points. Its count includes its share of the bonds, so a formally empty shell has one too.", "The shares of the highest filled and the lowest empty state are means over any states that are degenerate with them. Those within 0.3 eV can differ, since a flatter band nearby can outweigh that state.", "The rest of the states lies in shells that aren't named, such as most elements' outer s, or in no orbital, as between the atoms. Most metals' empty p shells aren't projected on, so their neighbours' counts and shares take in part of that weight.", "The d shells of La and Sc are wide enough to take in part of the neighbours' states, so their weight in the filled states can be too high.", "The f shell of La is empty in the free atom, so its count is mixed in from other states, and its weight in the filled states depends much on the projection.", "r²SCAN puts the empty f levels of La too low, so their share of the lowest empty states can be too high.", "These states are calculated without spin–orbit coupling, which would split Se 4p.", "The remaining notes are on the crystal's structure and ground state.", "The gap in r²SCAN+rVV10 is typically 20 to 30% too narrow, by our tests."], "caution": "The crystal's structure or ground state is in some doubt; see the notes after the results.", "structure": {"cell": {"a": 11.612, "b": 14.408, "c": 7.164}, "sites": [["La", "4a", 0, 0.0997, 0], ["La", "8b", 0.1846, 0.3991, 0.0815], ["Sc", "4a", 0, 0.3041, 0.6164], ["Se", "4a", 0, 0.2773, 0.2605], ["Se", "4a", 0, 0.465, 0.7783], ["Se", "8b", 0.1626, 0.0273, 0.2901], ["Se", "8b", 0.1662, 0.2345, 0.7977]], "relaxed_in": "r²SCAN+rVV10", "starting_structure": "a calculated one from the Alexandria database"}, "values": {"filled_shells": {"La 5d": {"electrons_per_atom": 1.7, "centre_eV": null, "lower_mark_eV": null, "upper_mark_eV": -0.7}, "La 4f": {"electrons_per_atom": 0.2, "centre_eV": -0.96, "lower_mark_eV": -3.7, "upper_mark_eV": -0.2}, "Sc 3d": {"electrons_per_atom": 1.6, "centre_eV": null, "lower_mark_eV": null, "upper_mark_eV": -0.6}, "Se 4p": {"electrons_per_atom": 4.7, "centre_eV": -1.55, "lower_mark_eV": -2.8, "upper_mark_eV": -0.4}}, "shares_within_0.3_eV_of_the_valence_band_top_percent": {"Se 4p": 84, "La 5d": 7, "La 4f": 4, "Sc 3d": 2, "the rest": 3}, "shares_within_0.3_eV_of_the_conduction_band_bottom_percent": {"La 5d": 48, "Sc 3d": 27, "La 4f": 11, "Se 4p": 6, "the rest": 9}, "shares_of_the_highest_filled_state_percent": {"Se 4p": 84, "La 5d": 7, "La 4f": 5, "Sc 3d": 1, "the rest": 3}, "shares_of_the_lowest_empty_state_percent": {"La 5d": 53, "Sc 3d": 26, "La 4f": 8, "Se 4p": 3, "the rest": 10}}, "ground_state": {"method": "r²SCAN+rVV10", "program": "our DFT code", "energy_above_hull_meV_per_atom": 103, "magnetic_order": "none"}, "notes_on_the_results": {"notes": ["Part of La 5d lies far down, among the s bands, which pull its lower mark down to −10.5 eV, and can pull its centre too, which comes out at −2.62 eV, so neither is given as a value.", "Part of Sc 3d lies far down, among the s bands, which pull its lower mark down to −6.9 eV, and can pull its centre too, which comes out at −1.67 eV, so neither is given as a value.", "Energies are from the valence-band top, and states are counted down to −12 eV, or −17 for La 5d, Sc 3d and Se 4p. A shell may have gaps between its marks, so its centre is a mean and needn't be a level. Weight in a distant band can pull a mark far out, and the centre too.", "The remaining notes are on the crystal's structure and ground state.", "The crystal lies 103 meV per atom above another structure of this formula, one built by analogy with a form of Sm₃CrSe₆, in space group Pnnm."]}, "run_times": {"this_property": ["Our DFT code, r²SCAN+rVV10 single point with density of states (20 atoms, 36 k-points, 288-point k-mesh for the density of states): 3.4 min on 16 vCPUs (Intel Xeon)."]}}